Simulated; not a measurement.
{"material": "amorphous Si₈₄Ca₁₆ oxynitride with 67% N", "family": "silicate glasses and oxynitrides", "design": {"base": "Si", "second": "Ca", "second_percent": 16, "third": null, "third_percent": 0, "fourth": null, "fourth_percent": 0, "nitrogen": 67}, "nominal_atomic_percent": {"Ca": 6.73, "N": 38.83, "O": 19.12, "Si": 35.32}, "method": "One cell of this glass, which learned potentials quenched from the melt and DFT then relaxed. One cell's values scatter about the glass's. Springs kept the hot anions from pairing. So fast a quench leaves more disorder than a real glass has, and the composition may really crystallise or unmix. VASP then calculated the cells in r²SCAN+rVV10 at one k-point, without spin. A cell counts as relaxed if no force is over 0.15 eV/Å. A learned potential proposes how the ions follow a strain or a field, and directions in which it slides are pinned. That can leave one cell's modulus a fifth too high. The moduli are Voigt's averages, an upper bound. Neighbours are counted within 1.32 times the cation's usual distance to its three nearest anions, and their means are over the cations. The mean bond length averages each kind of bond's median. The formation energy is from the elements' crystals and molecules, whose runs had their own cutoff and k-meshes, with no correction. The electrons' responses are plain r²SCAN's. The spectrum is of independent electrons on a finer mesh, with the empty bands raised by HSE06's shift. Tauc's line is fitted where α is 30,000 to 200,000 per cm, and no gap is given where it ends well below the cells' lowest transitions. The index is at 633 nm, from ε∞ in a finite field, with that spectrum's dispersion.", "check_against_measurements": {"summary": "Against measurements on dense films and bulk glasses of oxides and oxynitrides, this method's mean error, and its root-mean-square error in a change, were: density 1% low and 5% (45 cases); Young's modulus 18% low and 21% (29 cases); index 1% high and 3% (34 cases); dielectric constant κ 3% low and 37% (76 cases); Tauc gap 13% low and 23% (31 cases, and 1 with no value). Over amorphous materials of all sorts, they were 1% high and 2% for 50 bond lengths, and 1% high and 13% for 53 coordination numbers. No formation energy or thermal conductivity was compared.", "properties": {"density": {"bar": "met", "least_change_taken_as_resolved": "12%"}, "Young's modulus": {"bar": "missed, with an error in a change of 21% (23% among films), against a bar of 11% and 64% for predicting no change", "least_change_taken_as_resolved": "26%"}, "refractive index": {"bar": "missed, with an error in a change of 4.1% among films, against a bar of 3.5% and 19% for predicting no change", "least_change_taken_as_resolved": "7%"}, "dielectric constant κ": {"bar": "missed, with an error in a change of 37% (45% among films), against a bar of 15% and 90% for predicting no change", "least_change_taken_as_resolved": "45%"}, "Tauc gap": {"bar": "missed, with an error in a change of 23%, against a bar of 9% and 39% for predicting no change", "least_change_taken_as_resolved": "26%"}, "mean bond length": {"bar": "missed, with an error in a change of 2.7% among films, against a bar of 2% and 22% for predicting no change", "least_change_taken_as_resolved": "4%"}, "mean coordination number": {"bar": "missed, with an error in a change of 13% (15% among films), against a bar of 10% and 69% for predicting no change", "least_change_taken_as_resolved": "17%"}}}, "atoms_in_the_cell": {"Ca": 7, "N": 40, "O": 19, "Si": 36}, "density_g_per_cm3": 2.74, "youngs_modulus_gpa": 131.559, "mean_coordination": 4.279, "mean_bond_length_angstrom": 1.9, "formation_energy_ev_per_atom": -1.655, "static_dielectric_constant": 7.806, "refractive_index": 1.854, "tauc_gap_ev": 4.504, "bulk_modulus_gpa": 98.423, "shear_modulus_gpa": 51.502, "electronic_dielectric_constant": 3.348, "hse06_gap_between_levels_at_gamma_ev": 3.568, "failures": [], "structure_from_the_learned_potential": {"cubic_cell_side_angstrom": 10.945, "positions_angstrom": {"Ca": [[1.597, 10.381, 10.252], [10.43, 1.562, 0.79], [2.168, 3.013, 9.755], [8.68, 4.136, 9.873], [10.763, 7.088, 4.95], [7.417, 0.051, 2.801], [0.456, 6.921, 8.733]], "N": [[7.676, 9.265, 9.53], [7.069, 6.627, 10.633], [4.863, 6.274, 0.678], [5.789, 10.933, 4.47], [4.686, 1.181, 6.679], [0.323, 4.356, 2.938], [4.701, 0.64, 2.085], [2.32, 4.892, 4.962], [8.433, 6.947, 5.407], [4.436, 4.306, 6.105], [6.411, 9.137, 1.121], [9.701, 0.022, 3.395], [0.286, 2.685, 7.658], [1.207, 9.143, 1.994], [6.813, 4.825, 4.281], [2.49, 7.026, 1.895], [3.679, 6.985, 6.814], [7.12, 10.781, 7.208], [8.969, 3.384, 1.517], [0.562, 9.867, 4.657], [2.859, 9.784, 6.451], [6.721, 2.365, 5.836], [9.04, 5.915, 2.869], [4.232, 5.1, 3.053], [4.286, 2.526, 4.303], [6.171, 4.058, 9.78], [4.96, 9.307, 8.552], [1.974, 4.865, 7.829], [6.552, 6.841, 2.785], [10.282, 0.744, 6.454], [8.995, 8.1, 0.427], [4.092, 2.501, 10.936], [0.068, 6.385, 1.011], [8.578, 1.97, 8.649], [4.01, 10.488, 0.021], [3.032, 0.504, 8.767], [2.547, 8.314, 4.461], [8.911, 7.127, 8.344], [6.493, 7.899, 7.267], [5.849, 1.068, 9.33]], "O": [[0.671, 2.562, 4.815], [9.91, 8.265, 2.945], [2.41, 4.733, 0.944], [10.313, 4.956, 8.546], [10.898, 4.823, 5.855], [4.905, 6.375, 8.958], [2.967, 0.167, 3.973], [8.636, 10.854, 0.832], [1.443, 8.128, 10.345], [1.072, 7.657, 6.687], [10.824, 0.7, 9.436], [1.934, 1.158, 0.837], [7.108, 2.305, 3.173], [6.828, 2.041, 0.53], [0.295, 3.682, 0.16], [6.401, 4.302, 1.668], [9.045, 3.516, 4.299], [4.139, 8.968, 2.371], [2.154, 1.268, 6.291]], "Si": [[9.527, 4.232, 2.862], [3.571, 1.149, 0.806], [7.239, 1.077, 8.409], [3.529, 5.739, 1.611], [1.252, 7.67, 0.914], [3.228, 0.382, 7.134], [0.78, 4.754, 1.257], [4.477, 10.799, 9.364], [6.641, 9.386, 8.155], [5.901, 5.234, 2.881], [0.384, 4.383, 7.477], [8.226, 7.607, 9.819], [10.84, 9.633, 3.029], [2.699, 8.399, 2.809], [2.556, 8.089, 6.212], [2.272, 9.999, 4.871], [7.76, 6.292, 3.997], [4.887, 7.596, 7.904], [0.845, 4.171, 4.583], [10.11, 1.453, 8.21], [10.282, 0.034, 4.962], [9.619, 7.113, 1.734], [7.98, 7.171, 6.972], [3.778, 4.166, 4.408], [4.482, 0.858, 3.764], [6.165, 0.616, 5.955], [7.354, 3.006, 1.687], [6.236, 7.316, 1.146], [5.706, 5.617, 10.175], [5.653, 2.556, 10.371], [4.97, 2.705, 5.94], [0.691, 1.851, 6.261], [7.941, 9.559, 0.266], [3.084, 5.262, 6.633], [7.43, 3.233, 4.533], [4.894, 9.995, 1.378]]}}, "structure_relaxed_by_dft": {"cubic_cell_side_angstrom": 10.932, "positions_angstrom": {"Ca": [[1.588, 10.366, 10.232], [10.405, 1.543, 0.777], [2.144, 2.981, 9.758], [8.684, 4.135, 9.896], [10.77, 7.061, 4.932], [7.378, 0.071, 2.77], [0.459, 6.91, 8.709]], "N": [[7.68, 9.249, 9.512], [7.076, 6.599, 10.615], [4.871, 6.254, 0.674], [5.789, 10.925, 4.469], [4.677, 1.182, 6.675], [0.329, 4.339, 2.932], [4.703, 0.636, 2.079], [2.311, 4.889, 4.969], [8.44, 6.959, 5.389], [4.419, 4.294, 6.117], [6.405, 9.123, 1.109], [9.638, 0.025, 3.381], [0.306, 2.671, 7.673], [1.19, 9.136, 1.983], [6.811, 4.831, 4.291], [2.492, 7.03, 1.873], [3.686, 6.974, 6.795], [7.131, 10.775, 7.204], [8.957, 3.367, 1.522], [0.563, 9.935, 4.634], [2.875, 9.763, 6.438], [6.715, 2.366, 5.847], [9.048, 5.905, 2.873], [4.218, 5.101, 3.052], [4.291, 2.531, 4.301], [6.17, 4.039, 9.763], [4.962, 9.3, 8.531], [1.97, 4.871, 7.843], [6.553, 6.833, 2.778], [10.239, 0.759, 6.45], [8.98, 8.09, 0.428], [4.082, 2.5, 10.927], [0.067, 6.371, 0.999], [8.567, 1.991, 8.659], [4.001, 10.467, 0.018], [3.027, 0.512, 8.758], [2.513, 8.315, 4.445], [8.922, 7.121, 8.328], [6.504, 7.883, 7.262], [5.846, 1.062, 9.326]], "O": [[0.671, 2.558, 4.818], [9.894, 8.259, 2.945], [2.408, 4.728, 0.94], [10.295, 4.94, 8.558], [10.881, 4.813, 5.87], [4.919, 6.369, 8.935], [2.982, 0.167, 3.96], [8.627, 10.853, 0.816], [1.436, 8.121, 10.315], [1.078, 7.635, 6.666], [10.801, 0.677, 9.421], [1.926, 1.152, 0.828], [7.096, 2.31, 3.188], [6.806, 2.03, 0.548], [0.286, 3.667, 0.157], [6.389, 4.294, 1.68], [9.039, 3.517, 4.306], [4.134, 8.958, 2.376], [2.127, 1.214, 6.262]], "Si": [[9.52, 4.219, 2.862], [3.568, 1.145, 0.805], [7.237, 1.087, 8.409], [3.528, 5.738, 1.606], [1.242, 7.664, 0.899], [3.221, 0.374, 7.127], [0.779, 4.742, 1.253], [4.471, 10.788, 9.351], [6.645, 9.376, 8.142], [5.889, 5.232, 2.892], [0.386, 4.37, 7.49], [8.227, 7.592, 9.802], [10.81, 9.638, 3.025], [2.683, 8.4, 2.796], [2.564, 8.078, 6.19], [2.262, 10.01, 4.871], [7.757, 6.294, 3.987], [4.894, 7.593, 7.882], [0.836, 4.168, 4.585], [10.089, 1.451, 8.2], [10.235, 0.07, 4.945], [9.61, 7.102, 1.732], [7.994, 7.163, 6.957], [3.77, 4.165, 4.41], [4.487, 0.864, 3.755], [6.164, 0.612, 5.957], [7.342, 3.001, 1.696], [6.242, 7.303, 1.138], [5.708, 5.6, 10.155], [5.643, 2.545, 10.363], [4.967, 2.704, 5.943], [0.684, 1.842, 6.265], [7.937, 9.548, 0.257], [3.076, 5.262, 6.642], [7.425, 3.24, 4.547], [4.885, 9.976, 1.375]]}}, "run_times": ["melt and quench on the learned potential PET-MAD-S 1.6 (with VASP's single points, to correct its pressure), 6 runs (98 to 102 atoms): 2,700 to 7,449 s each on 4 vCPUs (AMD EPYC, Intel Xeon).", "r²SCAN+rVV10 relaxation in VASP, 6 runs (98 to 102 atoms): 223 to 643 s each on 16 vCPUs (AMD EPYC, Intel Xeon).", "r²SCAN response to a field in VASP, 4 runs (98 to 102 atoms): 677 to 1,265 s each on 16 vCPUs (AMD EPYC, Intel Xeon).", "r²SCAN+rVV10 force constants in VASP, 4 runs (98 to 102 atoms): 488 to 592 s each on 16 vCPUs (AMD EPYC, Intel Xeon).", "r²SCAN+rVV10 elastic constants in VASP, 6 runs (98 to 102 atoms): 492 to 948 s each on 16 vCPUs (AMD EPYC, Intel Xeon).", "HSE06 levels in VASP, 4 runs (98 to 102 atoms): 103 to 168 s each on 16 vCPUs (AMD EPYC, Intel Xeon).", "r²SCAN optical spectrum in VASP, 4 runs (98 to 102 atoms): 496 to 643 s each on 16 vCPUs (AMD EPYC, Intel Xeon)."]}